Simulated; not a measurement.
{"formula": "La3Si6N11", "space_group": "P4bm", "property": "core-level binding energy in X-ray photoemission", "of": {"line": "Si 2p3/2"}, "method": {"name": "HSE06 without the valence electrons' spin–orbit coupling, with a core electron taken out of one atom in a supercell of 80 atoms, and the valence electrons relaxed (ΔSCF)", "program": "dft", "known_error": "In our tests without moments, this calculation in HSE06 missed 25 measured lines of B to Ti by 0.45 eV on average, mostly on the low side."}, "notes": ["The hole leaves the supercell charged. The DFT code adds 0.40 eV for its periodic images, with the electrons' permittivity of 4.9 to 5.2 that it gives in r²SCAN.", "Counted from the valence band's top, an energy tells as much of that top as of the atom's charge, and a spectrum that is counted from the Fermi level would lie higher.", "The sites of Si are numbered as the structure lists them, and a value without a site is the mean over its atoms.", "The energies are the calculation's own, with no measured line to set their scale. In the supercell, the DFT code's search for a lower state of the electrons was off. Satellites, vibrations and surfaces are left out.", "The remaining notes are on the crystal's structure and ground state.", "The gap in r²SCAN is typically 20 to 30% too narrow, by our tests."], "values": {"binding_energy_from_the_valence_band_top_eV": 99.16, "binding_energy_from_the_valence_band_top_by_site_eV": {"Si1": 99.14, "Si2": 99.17}, "counted_from": "the valence band's top"}, "structure": {"cell": {"a": 10.197, "c": 4.85}, "sites": [["La", "2a", 0, 0, 0], ["La", "4c", 0.181, 0.681, 0.0132], ["Si", "4c", 0.3833, 0.8833, 0.0442], ["Si", "8d", 0.0783, 0.2094, 0.5344], ["N", "2b", 0.5, 0, 0.0696], ["N", "4c", 0.3463, 0.8463, 0.6981], ["N", "8d", 0.0744, 0.233, 0.1817], ["N", "8d", 0.0799, 0.822, 0.6406]], "relaxed_in": "r²SCAN", "starting_structure": "a measured one from the Crystallography Open Database"}, "ground_state": {"method": "r²SCAN", "program": "dft", "energy_above_hull_meV_per_atom": 0, "magnetic_order": "none"}, "notes_on_the_results": {"notes": ["The same calculation in plain r²SCAN gives a mean of 101.35 eV. Part of that difference is the core's own, and alike in all of the element's crystals."]}, "run_times": {"this_property": ["HSE06 single point (40 atoms, 8 k-points): 35 s on 16 vCPUs (AMD EPYC).", "r²SCAN DFPT permittivity and Born charges with their ground state (40 atoms, 24 k-points, further k-points of its own for the field's response): 41 s on 16 vCPUs (AMD EPYC).", "pydefect, image-charge correction: 2 s on 4 vCPUs (AMD EPYC).", "HSE06 ΔSCF core-level binding energy from a ground state and a spin-polarised core-hole run (80 atoms, 4 k-points): 25 min on 16 vCPUs (AMD EPYC).", "HSE06 ΔSCF core-level binding energy from a ground state and a spin-polarised core-hole run (80 atoms, 4 k-points): 15 min on 32 vCPUs (AMD EPYC).", "r²SCAN single point (40 atoms, 8 k-points): 12 s on 4 vCPUs (AMD EPYC).", "r²SCAN ΔSCF core-level binding energy from a ground state and a spin-polarised core-hole run, 2 runs (80 atoms, 4 k-points): 50 to 52 s each on 16 vCPUs (AMD EPYC).", "Together these used 15 vCPU-hours."]}}